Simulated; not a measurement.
{"material": "Ni(001) on BN(110) (zinc blende structure)", "family": "metal films on covalent crystals", "design": {"metal": "Ni(001)", "substrate": "cBN(110)"}, "interface": "Ni(001) on BN(110) (zinc blende structure)", "metal_structure": "fcc", "model": "A clean film on a clean face, at 0 K. It is strained to a common cell with at least six of its atoms to a layer, and never to a smaller one or a multiple of that, even where the two lattices match, so it usually meets the face at many different sites. The work of adhesion is the work to part them, or twice the metal's surface energy if that is less. The contact angle follows from it by the Young–Dupré equation.", "method": "r²SCAN+rVV10 with PAW at 450 eV, in the DFT code. The learned potential PET-MAD searched for the face's reconstruction and the film's placing, and DFT relaxed the lowest that it found, with the ceramic's lower half held and the film's outer layers rigid. There is no dipole correction. Each material's crystal and surface energy, and an insulator's band edges, were calculated once beforehand, and aren't among this design's timed runs.", "check_against_measurements": {"summary": "This method failed its check. The work of adhesion was compared with published wetting, mostly read at second hand. Nearly all is of liquid drops, whose works were divided by 0.78, the median ratio of the liquids' measured tensions to the calculated surface energies. On 27 pairs, changes were 0.65 J/m² off, where 0.45 was allowed and predicting none gives 0.61, and the values were 0.7 J/m² too high on average, perhaps because the measured faces were oxidised. Changes of metal on one crystal were 0.44 off, against 0.70, and changes of crystal 0.92, against 0.36. The angle was not scored, and the height and the barrier are unchecked. Only six of the listed crystals were compared, and no film of Sb, Bi or a compound.", "properties": {}}, "warnings": ["The pair was screened for reactions by a potential with no spin, which can miss this metal's."], "work_of_adhesion_J_per_m2": 2.29, "work_to_part_J_per_m2": 2.29, "work_to_part_before_sides_relax_J_per_m2": 3.23, "work_to_part_by_PET_MAD_J_per_m2": 1.79, "given_back_as_sides_relax_J_per_m2": {"film": 0.14, "ceramic": 0.8}, "contact_angle_degrees": 102, "metal_surface_energy_J_per_m2": 2.91, "ceramic_surface_energy_mean_of_both_faces_J_per_m2": 3.31, "first_layer_above_highest_ceramic_atom_angstrom": 1.73, "first_layer_to_nearest_ceramic_atom": {"Ni–B": {"least_angstrom": 2.05, "mean_angstrom": 2.25, "film_atoms": 9, "film_atoms_near_the_least": 8, "near_means_within_angstrom": 0.35}, "Ni–N": {"least_angstrom": 1.93, "mean_angstrom": 2.16, "film_atoms": 9, "film_atoms_near_the_least": 7, "near_means_within_angstrom": 0.35}}, "in_the_top_angstrom_of_a_cell_of_the_bare_face": "1 N and 1 B", "area_angstrom2": 55.2, "film_principal_strains": [0.0405, -0.019], "angle_as_laid_between_film_shortest_in_plane_bond_and_face_shortest_repeat_degrees": 19.5, "k_mesh": [4, 4, 1], "electron_barrier_with_HSE06_edges_eV": 3.1, "ceramic_HSE06_gap_on_its_mesh_eV": 5.8, "barrier_range_over_the_middle_atoms_eV": 0.25, "barrier_definition": "The bulk's HSE06 conduction edge, lined up on the electrostatic potential at the slab's middle atoms, less the slab's r²SCAN+rVV10 Fermi level. The range is the span of those atoms' line-ups. That span is between single sites of a thin, relaxed slab, and isn't the mean's error. In 173 test designs the innermost atoms alone moved the mean by at most about 0.25 eV.", "bulk_HSE06_and_r2SCAN_edges_seconds_on_16_CPUs": 7, "structure_relaxed_by_PET_MAD": {"cell_angstrom": [[2.55, 7.213, 0.0], [-7.651, 0.0, 0.0], [0.0, 0.0, 25.555]], "elements": ["B", "B", "B", "B", "B", "B", "N", "N", "N", "N", "N", "N", "B", "B", "B", "B", "B", "B", "N", "N", "N", "N", "N", "N", "B", "B", "B", "B", "B", "B", "N", "N", "N", "N", "N", "N", "B", "B", "B", "B", "B", "B", "N", "N", "N", "N", "N", "N", "B", "B", "B", "B", "B", "B", "N", "N", "N", "N", "N", "N", "B", "B", "B", "B", "B", "B", "N", "N", "N", "N", "N", "N", "B", "B", "B", "B", "B", "B", "N", "N", "N", "N", "N", "N", "Ni", "Ni", "Ni", "Ni", "Ni", "Ni", "Ni", "Ni", "Ni", "Ni", "Ni", "Ni", "Ni", "Ni", "Ni", "Ni", "Ni", "Ni", "Ni", "Ni", "Ni", "Ni", "Ni", "Ni", "Ni", "Ni", "Ni", "Ni", "Ni", "Ni", "Ni", "Ni", "Ni", "Ni", "Ni", "Ni"], "positions_angstrom": [[-3.825, 1.615, 5.712], [-3.825, 5.222, 5.712], [-1.275, 1.615, 5.712], [-1.275, 5.222, 5.712], [-6.375, 1.615, 5.712], [1.276, 5.222, 5.712], [-5.1, 0.953, 5.5], [-5.1, 4.559, 5.5], [-2.55, 0.953, 5.5], [-2.55, 4.559, 5.5], [0.0, 0.953, 5.5], [0.0, 4.559, 5.5], [-2.55, 7.201, 6.72], [-5.1, 3.594, 6.72], [0.0, 7.201, 6.72], [-2.55, 3.594, 6.72], [-5.1, 7.201, 6.72], [0.0, 3.594, 6.72], [-3.825, 2.718, 6.745], [-3.825, 6.325, 6.745], [-1.275, 2.718, 6.745], [-1.275, 6.325, 6.745], [-6.375, 2.718, 6.745], [1.275, 6.325, 6.745], [-3.825, 1.793, 8.065], [-3.825, 5.4, 8.065], [-1.275, 1.793, 8.065], [-1.275, 5.4, 8.065], [-6.376, 1.793, 8.065], [1.275, 5.4, 8.065], [-5.1, 0.895, 8.053], [-5.1, 4.502, 8.053], [-2.55, 0.895, 8.053], [-2.55, 4.502, 8.053], [0.0, 0.895, 8.053], [0.0, 4.502, 8.053], [-5.101, 0.0, 9.327], [-5.101, 3.607, 9.327], [-2.55, 0.0, 9.327], [-2.55, 3.607, 9.327], [0.0, 0.0, 9.327], [0.0, 3.607, 9.327], [-3.826, 2.705, 9.327], [-3.826, 6.312, 9.327], [-1.275, 2.705, 9.327], [-1.275, 6.312, 9.327], [-6.376, 2.705, 9.327], [1.275, 6.312, 9.327], [-3.825, 1.796, 10.587], [-3.828, 5.408, 10.599], [-1.272, 1.799, 10.594], [-1.276, 5.408, 10.593], [-6.375, 1.799, 10.594], [1.275, 5.409, 10.589], [-5.1, 0.897, 10.605], [-5.104, 4.509, 10.602], [-2.55, 0.898, 10.605], [-2.553, 4.512, 10.604], [0.004, 0.899, 10.613], [-0.0, 4.512, 10.606], [-2.556, 7.189, 11.894], [-5.097, 3.596, 11.879], [-0.006, 7.204, 11.892], [-2.542, 3.598, 11.871], [-5.104, 7.207, 11.896], [0.009, 3.596, 11.887], [-3.827, 2.726, 11.879], [-3.821, 6.321, 11.909], [-1.274, 2.724, 11.874], [-1.278, 6.318, 11.9], [-6.387, 2.716, 11.89], [1.284, 6.338, 11.892], [-3.863, 1.711, 13.01], [-3.789, 5.313, 13.112], [-1.318, 1.767, 13.082], [-1.248, 5.295, 13.052], [-6.409, 1.709, 13.054], [1.318, 5.321, 13.036], [-5.134, 0.952, 13.079], [-5.063, 4.526, 13.098], [-2.591, 0.956, 13.106], [-2.509, 4.482, 13.145], [-0.059, 0.936, 13.176], [0.044, 4.553, 13.106], [-7.426, 10.409, 14.739], [-5.104, 9.496, 14.817], [-10.374, 8.74, 14.89], [-8.115, 7.861, 14.948], [-5.832, 7.036, 14.817], [-11.304, 6.272, 15.008], [-9.078, 5.591, 15.081], [-4.368, 11.943, 14.93], [-9.747, 11.14, 14.892], [-8.105, 11.908, 16.645], [-5.838, 11.071, 16.612], [-3.56, 10.29, 16.606], [-8.907, 9.571, 16.606], [-6.648, 8.765, 16.582], [-4.395, 7.942, 16.618], [-9.754, 7.18, 16.662], [-7.472, 6.35, 16.652], [-5.272, 5.514, 16.62], [-7.37, 10.337, 18.322], [-5.103, 9.535, 18.322], [-10.487, 8.734, 18.322], [-8.22, 7.932, 18.322], [-5.953, 7.131, 18.322], [-11.337, 6.329, 18.322], [-9.07, 5.528, 18.322], [-4.253, 11.94, 18.322], [-9.637, 11.138, 18.322], [-8.078, 11.94, 20.055], [-5.811, 11.138, 20.055], [-3.544, 10.337, 20.055], [-8.928, 9.535, 20.055], [-6.661, 8.734, 20.055], [-4.394, 7.932, 20.055], [-9.778, 7.131, 20.055], [-7.511, 6.33, 20.055], [-5.244, 5.528, 20.055]]}, "structure_relaxed_by_DFT": {"cell_angstrom": [[2.55, 7.213, 0.0], [-7.651, 0.0, 0.0], [0.0, 0.0, 25.555]], "elements": ["B", "B", "B", "B", "B", "B", "N", "N", "N", "N", "N", "N", "B", "B", "B", "B", "B", "B", "N", "N", "N", "N", "N", "N", "B", "B", "B", "B", "B", "B", "N", "N", "N", "N", "N", "N", "B", "B", "B", "B", "B", "B", "N", "N", "N", "N", "N", "N", "B", "B", "B", "B", "B", "B", "N", "N", "N", "N", "N", "N", "B", "B", "B", "B", "B", "B", "N", "N", "N", "N", "N", "N", "B", "B", "B", "B", "B", "B", "N", "N", "N", "N", "N", "N", "Ni", "Ni", "Ni", "Ni", "Ni", "Ni", "Ni", "Ni", "Ni", "Ni", "Ni", "Ni", "Ni", "Ni", "Ni", "Ni", "Ni", "Ni", "Ni", "Ni", "Ni", "Ni", "Ni", "Ni", "Ni", "Ni", "Ni", "Ni", "Ni", "Ni", "Ni", "Ni", "Ni", "Ni", "Ni", "Ni"], "positions_angstrom": [[-3.825, 1.615, 5.712], [-3.825, 5.222, 5.712], [-1.275, 1.615, 5.712], [-1.275, 5.222, 5.712], [-6.375, 1.615, 5.712], [1.276, 5.222, 5.712], [-5.1, 0.953, 5.5], [-5.1, 4.559, 5.5], [-2.55, 0.953, 5.5], [-2.55, 4.559, 5.5], [0.0, 0.953, 5.5], [0.0, 4.559, 5.5], [-2.55, 7.201, 6.72], [-5.1, 3.594, 6.72], [0.0, 7.201, 6.72], [-2.55, 3.594, 6.72], [-5.1, 7.201, 6.72], [0.0, 3.594, 6.72], [-3.825, 2.718, 6.745], [-3.825, 6.325, 6.745], [-1.275, 2.718, 6.745], [-1.275, 6.325, 6.745], [-6.375, 2.718, 6.745], [1.275, 6.325, 6.745], [-3.825, 1.793, 8.065], [-3.825, 5.4, 8.065], [-1.275, 1.793, 8.065], [-1.275, 5.4, 8.065], [-6.376, 1.793, 8.065], [1.275, 5.4, 8.065], [-5.1, 0.895, 8.053], [-5.1, 4.502, 8.053], [-2.55, 0.895, 8.053], [-2.55, 4.502, 8.053], [0.0, 0.895, 8.053], [0.0, 4.502, 8.053], [-5.101, 0.0, 9.327], [-5.101, 3.607, 9.327], [-2.55, 0.0, 9.327], [-2.55, 3.607, 9.327], [0.0, 0.0, 9.327], [0.0, 3.607, 9.327], [-3.826, 2.705, 9.327], [-3.826, 6.312, 9.327], [-1.275, 2.705, 9.327], [-1.275, 6.312, 9.327], [-6.376, 2.705, 9.327], [1.275, 6.312, 9.327], [-3.827, 1.793, 10.595], [-3.828, 5.406, 10.61], [-1.274, 1.797, 10.6], [-1.275, 5.404, 10.602], [-6.374, 1.794, 10.602], [1.275, 5.407, 10.597], [-5.1, 0.894, 10.605], [-5.104, 4.508, 10.601], [-2.551, 0.897, 10.602], [-2.552, 4.51, 10.603], [0.004, 0.899, 10.611], [0.001, 4.509, 10.604], [-2.557, 7.186, 11.909], [-5.098, 3.594, 11.891], [-0.007, 7.201, 11.898], [-2.541, 3.596, 11.88], [-5.104, 7.208, 11.902], [0.011, 3.592, 11.898], [-3.829, 2.723, 11.878], [-3.822, 6.32, 11.913], [-1.274, 2.718, 11.871], [-1.276, 6.314, 11.901], [-6.385, 2.709, 11.892], [1.284, 6.339, 11.888], [-3.859, 1.72, 13.017], [-3.793, 5.315, 13.126], [-1.324, 1.772, 13.079], [-1.244, 5.302, 13.062], [-6.405, 1.714, 13.062], [1.322, 5.342, 13.048], [-5.132, 0.953, 13.09], [-5.067, 4.523, 13.095], [-2.588, 0.954, 13.102], [-2.507, 4.479, 13.143], [-0.067, 0.941, 13.178], [0.049, 4.555, 13.096], [-7.406, 10.38, 14.749], [-5.092, 9.482, 14.834], [-10.394, 8.743, 14.92], [-8.153, 7.838, 14.953], [-5.872, 6.982, 14.803], [-11.304, 6.276, 15.019], [-9.088, 5.56, 15.089], [-4.372, 11.888, 14.931], [-9.713, 11.124, 14.894], [-8.11, 11.882, 16.645], [-5.839, 11.034, 16.62], [-3.558, 10.277, 16.624], [-8.906, 9.545, 16.622], [-6.651, 8.734, 16.583], [-4.395, 7.921, 16.62], [-9.749, 7.157, 16.666], [-7.474, 6.328, 16.646], [-5.269, 5.496, 16.624], [-7.368, 10.312, 18.35], [-5.102, 9.51, 18.35], [-10.486, 8.709, 18.35], [-8.219, 7.907, 18.35], [-5.952, 7.106, 18.35], [-11.336, 6.304, 18.35], [-9.069, 5.503, 18.35], [-4.252, 11.915, 18.35], [-9.635, 11.113, 18.35], [-8.077, 11.915, 20.083], [-5.81, 11.113, 20.083], [-3.543, 10.312, 20.083], [-8.927, 9.51, 20.083], [-6.66, 8.709, 20.083], [-4.393, 7.907, 20.083], [-9.777, 7.106, 20.083], [-7.51, 6.304, 20.083], [-5.243, 5.503, 20.083]]}, "run_times": ["search of a film's placings with PET-MAD (120 atoms): 78 s on 16 vCPUs (AMD EPYC).", "r²SCAN+rVV10 relaxation of a slab (120 atoms): 387 s on 60 vCPUs (AMD EPYC).", "r²SCAN+rVV10 relaxation of a slab, 4 runs (36 to 84 atoms): 62 to 353 s each on 16 vCPUs (AMD EPYC, Intel Xeon).", "r²SCAN+rVV10 levels of a slab (120 atoms): 103 s on 60 vCPUs (AMD EPYC)."]}